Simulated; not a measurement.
{"formula": "Sr3Cu2O5", "space_group": "Immm", "property": "surface energy and band edges", "of": {"face": "(1 1 0)", "terminations": ["Sr3Cu2O3, with 2 O at 1.30 Å beneath it as cut", "2 O, with Sr3Cu2O3 at 1.30 Å beneath it as cut"]}, "method": {"name": "r²SCAN on a slab, with HSE06 for the band edges that are marked so", "program": "dft", "known_error": "Magnets with a gap are untested, and on ten faces of other crystals ionisation energies were on average 0.8 eV too low in r²SCAN and 0.4 eV off in HSE06, and up to 1.7 and 1.1 too low."}, "notes": ["Those differ slightly, which adds to the error of any difference between the runs, and can by itself fail a check.", "The slab was started in the crystal's magnetic order, and no other was tried at the face.", "The moments are sizes, for each element's outermost atoms, however deep those lie. Each is within a sphere whose radius is about 0.4 of its atom's shortest bond, so a change in that bond at the face changes the value by that alone.", "The cut breaks 18.7 Sr–O (2.54 to 2.62 Å) and 3.7 Cu–O (1.96 Å) bonds per nm², for the two new faces together.", "The slab's two sides differ, so its energy and stress are their means, and any pair of numbers is in the order of the terminations.", "The slab's atoms weren't shaken in DFT, so any distortion that orders the orbitals at the face may have been missed. In our tests with a U on six faces whose ions have a choice of orbitals, shaking lowered two surface energies, by 12 and 23%.", "The slab is bare and stoichiometric. A learned potential (PET-OMat) chose its cut and starting positions, from which r²SCAN relaxed it, with its middle held. A reconstruction may have been missed.", "The remaining notes are on the crystal's structure and ground state.", "r²SCAN can choose the wrong magnetic order, or give one to a crystal that really has none."], "caution": "The crystal's structure or ground state is in some doubt; see the notes after the results.", "values": {"mean_surface_energy_J_per_m2": 1.05, "ionisation_energy_eV": [3.38, 5.3], "electron_affinity_eV": [2.44, 4.36], "ionisation_energy_hse06_eV": [4.54, 5.97], "electron_affinity_hse06_eV": [1.68, 3.12], "mean_tensile_surface_stress_averaged_over_directions_N_per_m": 1.1, "outer_atoms_move_out_from_slab_middle_A": [{"O": 0.02, "Sr": -0.1, "Cu": 0.04}, {"O": -0.38}], "moment_within_spheres_of_topmost_atoms_μB": [{"Cu": 0.02}, {"Cu": 0.02}], "their_moment_within_spheres_in_the_crystal_μB": [{"Cu": 0.47}, {"Cu": 0.47}]}, "structure": {"cell": {"a": 3.483, "b": 3.917, "c": 20.451}, "sites": [["Sr", "2a", 0, 0, 0], ["Sr", "4i", 0, 0, 0.186], ["Cu", "4i", 0, 0, 0.4043], ["O", "2c", 0.5, 0.5, 0], ["O", "4i", 0, 0, 0.3091], ["O", "4j", 0.5, 0, 0.0954]], "relaxed_in": "r²SCAN", "starting_structure": "a calculated one, made by putting other elements into a structure from the Materials Project or the Crystallography Open Database and relaxing it with the learned potential PET-OMat", "slab": {"atoms": 60, "thickness_A": 15.6, "surface_cell": {"a": 5.24, "b": 10.56, "gamma": 104.4}}}, "ground_state": {"method": "r²SCAN", "program": "dft", "energy_above_hull_meV_per_atom": 3, "magnetic_order": "antiferromagnetic"}, "notes_on_the_results": {"notes": ["Another cut of this face gives 0.99 J/m².", "The remaining notes are on the crystal's structure and ground state.", "Without a U, the gap in r²SCAN of a compound with moments on an open d shell can be several times too narrow."]}, "run_times": {"this_property": ["The learned potential PET-OMat, first guess at the structure, which DFT may not use (20 atoms): 10 s on 4 vCPUs (AMD EPYC).", "The learned potential PET-OMat, screening and relaxations of candidate slabs, 4 runs: from 53 s (at most 96 atoms, 1 face) to 4.4 min (at most 200 atoms, 4 faces) on 16 vCPUs, summing to 9.1 min.", "r²SCAN relaxation in a fixed cell, 10 runs (spin-polarised, cell with vacuum): from 32 s (40 atoms, 25 k-points, 3 steps) to 6.6 min (80 atoms, 15 k-points, 6 steps) on 16 vCPUs (AMD EPYC), summing to 34 min.", "r²SCAN single point, 20 runs (spin-polarised): from 12 s (20 atoms, 126 k-points) to 5.1 min (80 atoms, 18 k-points, cell with vacuum) on 16 vCPUs, summing to 38 min.", "r²SCAN single point with band energies, 6 runs (spin-polarised): from 16 s (20 atoms, 72 k-points, bands at 1 k-point) to 7.8 min (80 atoms, 18 k-points, bands at 22 k-points, cell with vacuum) on 16 vCPUs, summing to 28 min.", "r²SCAN single point with band energies (20 atoms, 36 k-points, bands at 1 k-point, spin-polarised): 15 s on 4 vCPUs (AMD EPYC).", "HSE06 single point with band energies (20 atoms, 36 k-points, bands at 4 k-points, spin-polarised): 66 s on 16 vCPUs (AMD EPYC).", "HSE06 single point, 2 runs (40 atoms, spin-polarised, cell with vacuum): 55 min (8 k-points) and 68 min (16 k-points) on 16 vCPUs (AMD EPYC).", "HSE06 single point, 2 runs (60 atoms, 8 k-points, spin-polarised, cell with vacuum): 86 to 89 min each on 32 vCPUs (AMD EPYC).", "r²SCAN single point, 2 runs (spin-polarised, cell with vacuum): 3.6 min (60 atoms, 8 k-points) and 23 min (80 atoms, 18 k-points) on 16 vCPUs (AMD EPYC).", "HSE06 single point, unfinished (80 atoms, 4 k-points, spin-polarised, cell with vacuum): 5.0 h on 32 vCPUs (AMD EPYC).", "Together these used 322 vCPU-hours.", "These runs were for 5 cuts of its faces together."]}}